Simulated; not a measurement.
{"formula": "C12H24HgI2O6", "space_group": "C2/m", "property": "relaxed structure and formation energy", "method": {"name": "r²SCAN+rVV10", "program": "dft", "known_error": "On molecular and organic crystals with hydrogen in our tests, none with a Hubbard U, it put 14 formation energies 0.1 eV per atom below their measured enthalpies, and made volumes 5% too small, on average. Its competing phases and elements may have used any of our builds. Put on one zero, their energies agreed within 0.13 meV per atom in nine of ten, but about one magnetic run in fifty ended in another state."}, "notes": ["A learned potential took the relaxation's first steps, and DFT finished it. No distortion of lower symmetry was looked for, except any that an order of spins or orbitals brings, so the crystal may be unstable against one.", "The values with spin–orbit coupling rest on a further run, with no atom moved. All the others leave it out.", "The hull is built from a list of measured and predicted phases of these elements, in the same method. Most of those were relaxed by a learned potential and then loosely by DFT, which in a few left the potential's cell as it was.", "The formation energy leaves out zero-point energy, which matters with so much hydrogen.", "The cohesive energy is relative to free atoms, and not to free molecules.", "An organic compound can lie far above the hull and still keep, since its bonds change only over high barriers.", "The groups are judged by their atoms' distances, and leave out bonds to metals.", "A label such as H1 counts that element's sites, in the structure's order.", "Our list of phases has no other structure of this formula, so none was compared.", "In a crystal of molecules, the gap in r²SCAN+rVV10 was typically 35 to 45% narrower than by G₀W₀ in our tests.", "With spin–orbit coupling a gap in r²SCAN+rVV10 is usually too narrow, so it needn't be nearer the real one than the gap without."], "structure": {"cell": {"a": 12.789, "b": 11.239, "c": 8.984, "beta": 135.34}, "sites": [["Hg", "2a", 0, 0, 0], ["H", "8j", 0.0257, 0.3932, 0.6715], ["H", "8j", 0.1078, 0.3064, 0.2406], ["H", "8j", 0.131, 0.4014, 0.1079], ["H", "8j", 0.1437, 0.2081, 0.7357], ["H", "8j", 0.171, 0.2953, 0.6], ["H", "8j", 0.2, 0.397, 0.942], ["C", "8j", 0.0827, 0.3165, 0.0961], ["C", "8j", 0.1468, 0.3958, 0.7782], ["C", "8j", 0.1986, 0.2879, 0.7468], ["O", "4i", 0.3139, 0, 0.2622], ["O", "8j", 0.1447, 0.2212, 0.0769], ["I", "4i", 0.0761, 0, 0.362]], "relaxed_in": "r²SCAN+rVV10", "before_relaxation": {"source": "a measured one from the Crystallography Open Database", "space_group": "C2/m", "cell": {"a": 13.045, "b": 11.236, "c": 9.236, "beta": 134.63}, "sites": [["Hg", "2a", 0, 0, 0], ["H", "8j", 0.0498, 0.3905, 0.6828], ["H", "8j", 0.0964, 0.3073, 0.2139], ["H", "8j", 0.1217, 0.3907, 0.1046], ["H", "8j", 0.1585, 0.218, 0.7348], ["H", "8j", 0.1853, 0.2988, 0.6249], ["H", "8j", 0.1948, 0.3941, 0.9145], ["C", "8j", 0.0795, 0.316, 0.094], ["C", "8j", 0.1539, 0.3941, 0.7773], ["C", "8j", 0.2064, 0.2894, 0.7481], ["O", "4i", 0.3057, 0, 0.2565], ["O", "8j", 0.1431, 0.2206, 0.0815], ["I", "4i", 0.064, 0, 0.3397]]}}, "values": {"formation_energy_eV_per_atom": -0.341, "energy_above_hull_meV_per_atom": 194, "cohesive_energy_eV_per_atom": 4.1, "band_gap_eV": 3.4, "gap_is_direct": false, "least_direct_gap_eV": 3.43, "density_g_per_cm3": 2.63, "volume_Å3_per_atom": 10.09, "magnetic_order": "none", "formation_energy_with_spin_orbit_eV_per_atom": -0.34, "band_gap_with_spin_orbit_eV": 3.2, "least_direct_gap_with_spin_orbit_eV": 3.25, "covalent_groups_of_non_metals_per_formula_unit": {"C12H24O6": 1}, "dimensions_of_bonding": 0, "is_polar": false, "nearest_neighbours_Å": {"H–C": 1.1, "C–O": 1.41, "Hg–I": 2.65}, "neighbours": {"Hg": "2 I at 2.65 Å and 6 O at 2.87 Å", "H1, H2, H3, H4, H5 and H6": "1 C at 1.10 Å", "C1, C2 and C3": "2 H at 1.10 Å (108° apart), 1 O at 1.41 to 1.42 Å and 1 C at 1.50 Å (O–C–C 108 to 110°)", "O1 and O2": "2 C at 1.41 to 1.42 Å (111 to 113° apart) and 1 Hg at 2.87 Å", "I": "1 Hg at 2.65 Å"}, "lowest_mixture_of_other_formulas": [{"formula": "H2O", "space_group": "R-3", "share_of_atoms": 0.4, "formation_energy_eV_per_atom": -1.067, "structure_is_from": "the Materials Project"}, {"formula": "CH4", "space_group": "I-43m", "share_of_atoms": 0.333, "formation_energy_eV_per_atom": -0.258, "structure_is_from": "the Materials Project"}, {"formula": "C", "share_of_atoms": 0.2}, {"formula": "HgI2", "space_group": "Cmc2_1", "share_of_atoms": 0.067, "formation_energy_eV_per_atom": -0.332, "structure_is_from": "the Materials Project"}], "energy_above_that_mixture_meV_per_atom": 194}, "measured": ["Measured at an unlisted temperature: a = 13.045 Å, b = 11.236 Å, c = 9.236 Å and β = 134.63° (Acta Crystallographica C, 1996; COD 2004763). The relaxed volume is 5.8% smaller. In the measured cell, the relaxed fractional coordinates put every atom but H within 0.15 Å of its measured place, and every H within 0.26 Å. A measured place of H is often rough, above all where it was found with X-rays, which hardly see H and put it too near the atom that it is bonded to.", "Measured: volume 10.70 Å³/atom (293 K, diffraction)."], "notes_on_the_results": {"notes": ["Its volume ends 6% smaller than in the measured structure from which it began. The calculation leaves out thermal and zero-point expansion.", "The strongest bonds, judged by their lengths, form separate HgH₂₄C₁₂O₆I₂ groups, and the shortest contact between those is H–H at 2.18 Å. Between atoms other than H it is C–O at 3.34 Å.", "The formation energy is relative to solid Hg, H₂ molecules, graphite, O₂ molecules and solid I₂.", "No moments survive from a start with parallel spins.", "The band gap is indirect, from the zone-boundary point k = (0.5, 0.5, −0.5) to the zone-boundary point k = (0, 1, 0). The least direct gap lies at the zone-boundary point k = (0, 1, 0). Here k is in the reciprocal axes of the conventional cell."]}, "run_times": {"relaxation_and_ground_state": ["The learned potential PET-MAD, first guess at the structure, which DFT may not use (45 atoms): 17 s on 4 vCPUs (Intel Xeon).", "r²SCAN+rVV10 single point, 2 runs (45 atoms): 6 s (16 k-points) and 9 s (3×3×3 k-mesh, spin-polarised) on 16 vCPUs (AMD EPYC).", "r²SCAN+rVV10 relaxation, 2 runs (45 atoms): 10 s (105 k-points, 2 steps) and 23 s (3×3×3 k-mesh, 10 steps) on 16 vCPUs (AMD EPYC).", "r²SCAN+rVV10 single point with band energies, 2 runs (45 atoms, 3×3×3 k-mesh): 11 s (bands at 48 k-points) and 17 s (bands at 75 k-points) on 16 vCPUs (AMD EPYC).", "r²SCAN+rVV10+SOC single point with band energies, 2 runs (45 atoms, 16 k-points): 19 s (bands at 12 k-points) and 22 s (with a search for the band edges over many further k-points) on 16 vCPUs (AMD EPYC).", "Together these used 32 vCPU-minutes."]}}